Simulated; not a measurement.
{"formula": "TiVMoZn", "space_group": "P4mm", "property": "Bader charges", "method": {"name": "r²SCAN, with Bader's analysis of the density", "program": "our DFT code", "known_error": "In our tests on over 100 crystals, our DFT code's and VASP's mean charges of an element differed by 0.01 e in the median, and by about 0.3 e at most, in perchlorates, where our DFT code's match a calculation with all the electrons."}, "notes": ["A Bader charge is not an oxidation state: in a salt it's usually smaller, and in an alloy it also counts how the atoms share the space.", "Our own script averages the atoms' charges, and gives any maximum of the density on a bond between two like atoms of a non-metal or metalloid to those atoms.", "Electrons between the atoms, as in an electride, count as an atom's unless the density has a maximum there.", "The remaining notes are on the crystal's structure and ground state.", "r²SCAN can give a metal moments that are too large, or that the real one lacks, and can choose the wrong order."], "values": {"mean_charges_e": {"Ti": 1.15, "V": 0.66, "Mo": -0.95, "Zn": -0.86}, "mean_basin_volumes_Å3": {"Ti": 10.8, "V": 11.8, "Mo": 19.5, "Zn": 17.2}}, "structure": {"cell": {"a": 3.163, "c": 5.931}, "sites": [["Ti", "1a", 0, 0, 0], ["V", "1a", 0, 0, 0.4836], ["Mo", "1b", 0.5, 0.5, 0.2556], ["Zn", "1b", 0.5, 0.5, 0.7363]], "relaxed_in": "r²SCAN", "starting_structure": "a calculated one from the Alexandria database"}, "ground_state": {"method": "r²SCAN", "program": "our DFT code", "energy_above_hull_meV_per_atom": 55, "magnetic_order": "antiferromagnetic"}, "run_times": {"this_property": ["Our DFT code, r²SCAN single point with Bader charges (8 atoms, 1,944 k-points, spin-polarised): 44 s on 16 vCPUs (AMD EPYC)."]}}